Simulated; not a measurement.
{"formula": "Mg4Pd5Sb4", "space_group": "R3m", "property": "Bader charges", "method": {"name": "r²SCAN, with Bader's analysis of the density", "program": "our DFT code", "known_error": "In our tests on over 100 crystals, our DFT code's and VASP's mean charges of an element differed by 0.01 e in the median, and by about 0.3 e at most, in perchlorates, where our DFT code's match a calculation with all the electrons."}, "notes": ["Sites are numbered by element in the order of the structure's list, and are given only where an element's atoms differ by 0.05 e or more.", "A Bader charge is not an oxidation state: in a salt it's usually smaller, and in an alloy it also counts how the atoms share the space.", "Our own script averages the atoms' charges, and gives any maximum of the density on a bond between two like atoms of a non-metal or metalloid to those atoms.", "Electrons between the atoms, as in an electride, count as an atom's unless the density has a maximum there.", "The values leave out spin–orbit coupling."], "values": {"mean_charges_e": {"Mg": 1.62, "Pd": -1.08, "Sb": -0.27}, "charges_of_unlike_sites_e": {"Pd1": -1.28, "Pd2": -1.0, "Pd3": -1.1, "Pd4": -1.25, "Pd5": -0.75, "Sb1": -0.37, "Sb2": -0.41, "Sb3": 0.01, "Sb4": -0.3}, "mean_basin_volumes_Å3": {"Mg": 6.2, "Pd": 23.5, "Sb": 28.3}}, "structure": {"cell": {"a": 4.494, "c": 43.865}, "sites": [["Mg", "3a", 0, 0, 0], ["Mg", "3a", 0, 0, 0.2437], ["Mg", "3a", 0, 0, 0.4956], ["Mg", "3a", 0, 0, 0.7467], ["Pd", "3a", 0, 0, 0.0602], ["Pd", "3a", 0, 0, 0.3102], ["Pd", "3a", 0, 0, 0.5593], ["Pd", "3a", 0, 0, 0.8084], ["Pd", "3a", 0, 0, 0.9344], ["Sb", "3a", 0, 0, 0.1221], ["Sb", "3a", 0, 0, 0.3726], ["Sb", "3a", 0, 0, 0.6232], ["Sb", "3a", 0, 0, 0.87]], "relaxed_in": "r²SCAN", "starting_structure": "a calculated one from the Open Quantum Materials Database"}, "ground_state": {"method": "r²SCAN", "program": "our DFT code", "energy_above_hull_meV_per_atom": 10, "magnetic_order": "none"}, "run_times": {"this_property": ["Our DFT code, r²SCAN single point with Bader charges (13 atoms, 432 k-points): 18 s on 16 vCPUs (AMD EPYC)."]}}